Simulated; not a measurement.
{"formula": "NiPO4", "space_group": "Pnma", "property": "orbital make-up of the electronic states", "method": {"name": "r²SCAN+U (U = 2.4 eV on Ni), with Löwdin's projections of the states", "program": "our DFT code", "known_error": "In our tests on eleven compounds of Cr to Ni, VASP's U, which acts on other orbitals than our DFT code's, gave the d states 1 to 9 points more of the valence edge, in one made the lowest empty state another band's, and moved the d states' centre up by up to 0.4 eV and the anion's p down by up to 0.6 in the five where those were compared, while another choice of orbitals often changes a share by 10 to 60% of itself."}, "notes": ["Our DFT code projects the states on free atoms' orbitals, made orthogonal by Löwdin's method, and our own script averages over energy, so counts and shares are approximate.", "A shell's centre is the mean energy of the middle 80% of its filled states, over all its element's atoms, and its marks are the means around their 10% and 90% points. Its count includes its share of the bonds, so a formally empty shell has one too.", "What a shell has below the lowest energy that is counted, as in the 2s bands of N, O and F, is left out, so its count can be short.", "Energies are from the Fermi level, and states are counted down to −12 eV. A shell may have gaps between its marks, so its centre is a mean and needn't be a level. Weight in a distant band can pull a mark far out, and the centre too.", "The U lowers the filled states of the shell that it acts on and raises the empty ones, so these figures depend on its size.", "Densities of states are of both spins, and are converged to about 5%, except beside narrow peaks and in dips. Those at the Fermi level are averaged over about 0.1 eV, so beside a steep edge they take in its tail.", "The rest of the states lies in shells that aren't named, such as most elements' outer s, or in no orbital, as between the atoms. Most metals' empty p shells aren't projected on, so their neighbours' counts and shares take in part of that weight.", "The remaining notes are on the crystal's structure and ground state.", "r²SCAN+U can choose the wrong magnetic order, or give one to a crystal that really has none."], "caution": "The crystal's structure or ground state is in some doubt; see the notes after the results.", "structure": {"cell": {"a": 9.573, "b": 5.632, "c": 4.675}, "sites": [["Ni", "4c", 0.2274, 0.25, 0.0652], ["P", "4c", 0.4102, 0.25, 0.6137], ["O", "4c", 0.0664, 0.25, 0.8273], ["O", "4c", 0.3902, 0.25, 0.2915], ["O", "8d", 0.1639, 0.5389, 0.2701]], "relaxed_in": "r²SCAN+U (U = 2.4 eV on Ni)", "starting_structure": "a calculated one from the Alexandria database"}, "values": {"filled_shells": {"Ni 3d": {"electrons_per_atom": 8.0, "centre_eV": -3.26, "lower_mark_eV": -5.8, "upper_mark_eV": -1.2}, "P 3p": {"electrons_per_atom": 1.0, "centre_eV": -5.34, "lower_mark_eV": -6.8, "upper_mark_eV": -2.2}, "O 2p": {"electrons_per_atom": 5.0, "centre_eV": -3.28, "lower_mark_eV": -6.8, "upper_mark_eV": -0.7}}, "states_at_the_fermi_level_per_eV_per_atom": 0.14, "mean_states_per_eV_per_atom_in_ranges_from_the_fermi_level": {"−1.5 to 0 eV": 0.7, "−0.3 to 0 eV": 0.44, "0 to 0.3 eV": 0.13, "0 to 1.5 eV": 0.11}, "shares_at_the_fermi_level_percent": {"O 2p": 76, "Ni 3d": 21, "P 3p": 1, "the rest": 3}, "states_at_the_fermi_level_per_eV_per_atom_of_its_element": {"Ni 3d": 0.18, "P 3p": 0.006, "O 2p": 0.16}}, "ground_state": {"method": "r²SCAN+U", "program": "our DFT code", "energy_above_hull_meV_per_atom": 149, "magnetic_order": "ferromagnetic"}, "notes_on_the_results": {"notes": ["Within 1.5 eV of the Fermi level the density of states, per eV and atom and averaged over about 0.1 eV, is highest (0.91) at −1.25 eV. Within 1.5 eV of the Fermi level it is lowest (0.000) at the upper end of that range.", "The remaining notes are on the crystal's structure and ground state.", "Another structure of this formula, one from the Materials Project in space group P2_1/m, lies 25 meV per atom below the crystal.", "The electrons with a U may settle in several states, and this is the lowest that a search found in this cell.", "The crystal comes out as a metal with its U, which suits insulators: a U favours moments, and an order of charges or orbitals that would open a gap can be missed."]}, "run_times": {"this_property": ["Our DFT code, r²SCAN+U single point with density of states (24 atoms, 224 k-points, 1,176-point k-mesh for the density of states, spin-polarised): 2.1 min on 16 vCPUs (AMD EPYC)."]}}